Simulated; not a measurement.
{"formula": "BaMg3Ag2", "space_group": "C2/m", "property": "Bader charges", "method": {"name": "r²SCAN, with Bader's analysis of the density", "program": "our DFT code", "known_error": "In our tests on over 100 crystals, our DFT code's and VASP's mean charges of an element differed by 0.01 e in the median, and by about 0.3 e at most, in perchlorates, where our DFT code's match a calculation with all the electrons."}, "notes": ["Sites are numbered by element in the order of the structure's list, and are given only where an element's atoms differ by 0.05 e or more.", "A Bader charge is not an oxidation state: in a salt it's usually smaller, and in an alloy it also counts how the atoms share the space.", "Our own script averages the atoms' charges, and gives any maximum of the density on a bond between two like atoms of a non-metal or metalloid to those atoms.", "Electrons between the atoms, as in an electride, count as an atom's unless the density has a maximum there."], "caution": "The crystal's structure or ground state is in some doubt; see the notes after the results.", "values": {"mean_charges_e": {"Ba": 1.22, "Mg": 1.15, "Ag": -2.34}, "charges_of_unlike_sites_e": {"Mg1": 1.11, "Mg2": 1.27, "Mg3": 1.08, "Ag1": -2.68, "Ag2": -2.0}, "mean_basin_volumes_Å3": {"Ba": 31.9, "Mg": 11.7, "Ag": 45.9}}, "structure": {"cell": {"a": 17.292, "b": 4.596, "c": 8.863, "beta": 115.69}, "sites": [["Ba", "4i", 0.1502, 0, 0.0698], ["Mg", "4i", 0.0369, 0, 0.367], ["Mg", "4i", 0.3175, 0, 0.5523], ["Mg", "4i", 0.4079, 0, 0.3296], ["Ag", "4i", 0.1858, 0, 0.6608], ["Ag", "4i", 0.4819, 0, 0.8296]], "relaxed_in": "r²SCAN", "starting_structure": "a calculated one from the Alexandria database"}, "ground_state": {"method": "r²SCAN", "program": "our DFT code", "energy_above_hull_meV_per_atom": 33, "magnetic_order": "none"}, "notes_on_the_results": {"notes": ["The remaining notes are on the crystal's structure and ground state.", "Another structure of this formula, one from Alexandria in space group P6/mmm, lies 26 meV per atom below the crystal."]}, "run_times": {"this_property": ["Our DFT code, r²SCAN single point with Bader charges (12 atoms, 324 k-points): 12 s on 16 vCPUs (AMD EPYC)."]}}